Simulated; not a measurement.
{"formula": "TiRh", "space_group": "P4/mmm", "property": "sound speeds, the Debye temperature, and rough estimates of the thermal conductivity", "method": {"name": "Christoffel's equation for sound, starting from the crystal as relaxed in r²SCAN+D4", "program": "dft", "run_in": "r²SCAN+D4", "by_quantity": ["Debye temperature, longitudinal speed of sound, transverse speed of sound: r²SCAN+D4, from the elastic constants"], "in_general": "The elastic constants, from strained cells in the ground state's own method, give the speeds and the Debye temperature. Cahill's model gives the conductivity of a glass, and Slack's formula a rough one for the crystal, with no scattering calculated and the anharmonicity guessed from Poisson's ratio. In our test on 51 measured crystals, with r²SCAN's elastic constants, Slack's was typically off by a factor of 2.6, either way. The ground state's own program gives the stresses. Our own scripts fit the elastic constants to them, and apply the published formulas."}, "structure": {"cell": {"a": 2.938, "c": 3.385}, "sites": [["Ti", "1a", 0, 0, 0], ["Rh", "1d", 0.5, 0.5, 0.5]], "relaxed_in": "r²SCAN+D4", "starting_structure": "a calculated one from the Materials Project"}, "values": {"longitudinal_sound_speed_of_a_polycrystal_in_km/s": 5.73, "shear_sound_speed_of_a_polycrystal_in_km/s": 2.5, "Debye_mean_of_the_sound_speeds_in_km/s": 2.82, "highest_sound_speed_in_any_direction_in_km/s": 5.78, "lowest_sound_speed_in_any_direction_in_km/s": 2.34, "acoustic_impedance_of_a_polycrystal_in_MRayl": 49.1, "Debye_temperature_from_the_elastic_constants_in_K": 344, "least_lattice_thermal_conductivity_at_300_K_by_Cahill's_model_in_W/(m_K)": 0.88, "lattice_thermal_conductivity_at_300_K_by_Slack's_formula_in_W/(m_K)": null}, "notes_on_the_results": {"notes": ["Sound, from the elastic constants by the DFT code's r²SCAN+D4: in a polycrystal 5.73 km/s lengthwise and 2.50 in shear, from a bulk modulus of 210 GPa, a shear modulus of 53.6 GPa and a density of 8.57 g/cm³. Its acoustic impedance is 49.1 MRayl.", "The three waves' speeds in km/s are 5.64, 2.61 and 2.48 along a; 5.76, 2.61 and 2.61 along c. Over all directions they range from 2.34 to 5.78.", "Debye temperature: 344 K, from a mean speed of 2.82 km/s, which is over the single crystal's directions and weights the slowest waves most.", "Cahill's model gives 0.88 W/(m K) at 300 K for the conductivity that its lattice would have as a glass, which is roughly the least that it could have.", "In r²SCAN+D4 it is a metal, whose electrons carry and scatter heat, so Slack's estimate is left out.", "A scan of these strained cells with the program dftd4 found no sharp step in D4."]}, "run_times": {"this_calculation": ["r²SCAN+D4 relaxation in a fixed cell for the elastic constants, 5 runs (4 atoms, 6,875 k-points, spin-polarised, 1 step): 22 s to 1.8 min each on 16 vCPUs, summing to 4.3 min.", "dftd4, D4 dispersion coefficients under strain (4 atoms): 1 s on 4 vCPUs (Intel Xeon).", "Together these used 69 vCPU-minutes."]}}